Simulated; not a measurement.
{"formula": "Hf4ZrPd", "space_group": "P4/mmm", "property": "orbital make-up of the electronic states", "method": {"name": "r²SCAN, with Löwdin's projections of the states", "program": "our DFT code", "known_error": "In our tests on 61 crystals, our DFT code and VASP agreed within 0.05 eV on a centre and 1 point on a share nine times in ten, but another choice of orbitals often changes a share by 10 to 60% of itself, and typically moves a centre by 0.1 eV, or by 0.3 for an early metal's d and 0.7 for a metal's p."}, "notes": ["Our DFT code projects the states on free atoms' orbitals, made orthogonal by Löwdin's method, and our own script averages over energy, so counts and shares are approximate.", "A shell's centre is the mean energy of the middle 80% of its filled states, over all its element's atoms, and its marks are the means around their 10% and 90% points. Its count includes its share of the bonds, so a formally empty shell has one too.", "Energies are from the Fermi level, and states are counted down to −12 eV, or −17 for Hf 5d and Zr 4d. A shell may have gaps between its marks, so its centre is a mean and needn't be a level. Weight in a distant band can pull a mark far out, and the centre too.", "Densities of states are of both spins, and are converged to about 5%, except beside narrow peaks and in dips. Those at the Fermi level are averaged over about 0.1 eV, so beside a steep edge they take in its tail.", "The rest of the states lies in shells that aren't named, such as most elements' outer s, or in no orbital, as between the atoms. Most metals' empty p shells aren't projected on, so their neighbours' counts and shares take in part of that weight.", "These states are calculated without spin–orbit coupling, which would split Hf 5d."], "structure": {"cell": {"a": 3.182, "c": 12.468}, "sites": [["Hf", "2g", 0, 0, 0.3556], ["Hf", "2h", 0.5, 0.5, 0.1865], ["Zr", "1a", 0, 0, 0], ["Pd", "1d", 0.5, 0.5, 0.5]], "relaxed_in": "r²SCAN", "starting_structure": "a calculated one from the Alexandria database"}, "values": {"filled_shells": {"Hf 5d": {"electrons_per_atom": 3.0, "centre_eV": -1.62, "lower_mark_eV": -4.0, "upper_mark_eV": -0.3}, "Zr 4d": {"electrons_per_atom": 3.1, "centre_eV": -1.35, "lower_mark_eV": -2.9, "upper_mark_eV": -0.2}, "Pd 4d": {"electrons_per_atom": 9.2, "centre_eV": -3.77, "lower_mark_eV": -4.8, "upper_mark_eV": -2.1}}, "states_at_the_fermi_level_per_eV_per_atom": 0.92, "mean_states_per_eV_per_atom_in_ranges_from_the_fermi_level": {"−1.5 to 0 eV": 1.09, "−0.3 to 0 eV": 1.05, "0 to 0.3 eV": 0.95, "0 to 1.5 eV": 0.93}, "shares_at_the_fermi_level_percent": {"Hf 5d": 51, "Zr 4d": 25, "Pd 4d": 5, "the rest": 19}, "states_at_the_fermi_level_per_eV_per_atom_of_its_element": {"Hf 5d": 0.7, "Zr 4d": 1.37, "Pd 4d": 0.29}}, "ground_state": {"method": "r²SCAN", "program": "our DFT code", "energy_above_hull_meV_per_atom": 49, "magnetic_order": "none"}, "notes_on_the_results": {"notes": ["Within 1.5 eV of the Fermi level the density of states, per eV and atom and averaged over about 0.1 eV, is highest (1.37) at −0.85 eV. Within 1.5 eV of the Fermi level it is lowest (0.70) at +1.00 eV."]}, "run_times": {"this_property": ["Our DFT code, r²SCAN single point with density of states (6 atoms, 363 k-points, 2,646-point k-mesh for the density of states): 50 s on 4 vCPUs (AMD EPYC)."]}}